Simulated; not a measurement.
{"formula": "Sr2CoPdIn4", "space_group": "Amm2", "property": "magnetic ground state among collinear orders", "method": {"name": "r²SCAN", "program": "dft", "known_error": "On metals of V to Ni other than oxides and halides in our tests, it told rightly whether a magnet has a net moment or is an antiferromagnet in 82 of 96, made strong magnets' net moments 14% too large on average, and gave moments to 13 of 22 that have no magnetic order. Its competing phases and elements may have used any of our builds. Put on one zero, their energies agreed within 0.13 meV per atom in nine of ten, but about one magnetic run in fifty ended in another state."}, "notes": ["The moments are spins alone, and a site's is that within a sphere whose radius is about 0.4 of its atom's shortest bond.", "r²SCAN puts the magnetic metals Cr, Fe and Co too low in energy beside many of their compounds, so one that has been made can seem unstable, most of all where that element is among its competing phases.", "Plain r²SCAN's moments in the antiferromagnetic metals that we tested were about right where the measured ones are large, but 1 to 2 μB too high where those are about 2 μB or less. Plain r²SCAN also gives moments, small or large, to many metals that have no magnetic order."], "caution": "Some of these results are doubtful; see the notes after them.", "values": {"magnetic_order": "antiferromagnetic", "kind_of_order_is_decided_in_this_method": false, "net_moment_μB_per_formula_unit": 0.0, "site_moments_μB": {"Co": [1.68, -1.68]}, "list_of_orders": [{"order": "parallel spins", "energy_meV_per_magnetic_atom": 0}, {"order": "the ground state's order (spins opposed in none of the Co–Co pairs at 4.43 Å, half at 6.07 Å and all at 7.90 Å)", "energy_meV_per_magnetic_atom": 5.9}, {"order": "spins opposed in none of the Co–Co pairs at 4.43 Å, none at 6.07 Å and all at 7.90 Å", "energy_meV_per_magnetic_atom": 6.8}, {"order": "spins opposed in none of the Co–Co pairs at 4.43 Å, all at 6.07 Å and none at 7.90 Å", "energy_meV_per_magnetic_atom": 9.7}, {"order": "spins opposed in all of the Co–Co pairs at 4.43 Å, half at 6.07 Å and none at 7.90 Å", "energy_meV_per_magnetic_atom": 32}]}, "structure": {"cell": {"a": 7.901, "b": 4.432, "c": 11.304}, "sites": [["Sr", "2a", 0, 0, 0], ["Sr", "2b", 0.5, 0, 0.1124], ["Co", "2a", 0, 0, 0.28], ["Pd", "2b", 0.5, 0, 0.8358], ["In", "4c", 0.1919, 0, 0.7141], ["In", "4c", 0.3015, 0, 0.3975]], "relaxed_in": "r²SCAN", "starting_structure": "a calculated one from the Open Quantum Materials Database"}, "ground_state": {"method": "r²SCAN", "program": "dft", "energy_above_hull_meV_per_atom": 128}, "notes_on_the_results": {"notes": ["By their coarse meshes of k-points, the list's energies can be several meV off.", "The magnetic order is undecided, since the lowest states are too close to rank with confidence. One of them has a net moment of 1.5 μB per formula unit, and the values are for another. Spins are parallel out to 4.43 Å, and opposed in half of the Co–Co pairs at 6.07 Å and in all at 7.90 Å. The spins form (101) layers 3.2 Å apart, two up and two down.", "This is the lowest state found from eight collinear starts. The list's distances and energies, per Co, are from rougher runs with fewer k-points, on the structure relaxed from parallel spins. With the full k-points, and relaxed only where that promised a gain, this state lies 0.8 meV per Co below parallel spins. Relaxing this order promised next to no gain, so its structure is the one to which the parallel start relaxed. The list leaves out further states, from +14.3 up."]}}